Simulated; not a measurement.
{"formula": "EuPd3", "space_group": "Pm-3m", "property": "optical response and colour of a metal", "method": {"name": "r²SCAN", "program": "dft", "known_error": "In our tests on 21 metals, its reflectance near 633 nm missed the measured one by 4 percentage points in the median, but by 19 to 28 in copper, TiN and AuAl₂, and in an earlier test by 38 in VN."}, "notes": ["The spectrum is that of independent particles, without local fields or spin–orbit coupling. The free electrons' damping isn't calculated, but taken as 0.1 eV. The transitions between bands are smeared by 0.1 eV, and their lifetimes, which would smooth peaks and dips, are left out.", "A reflectance is a flat surface's at normal incidence, and the colour is that of its mirror reflection in daylight. They and ε are means over polarisations. The film is free-standing and has that mean ε, and the sunlight is AM1.5G. The sphere is far smaller than the wavelength, and a value for a range is a mean over photon energy. The dip is the lowest clear local minimum from 390 to 750 nm, and its place is only rough.", "The lowest plasmon is taken as the first energy at which ε₁ rises through zero with an ε₂ under 2, or under 5 if that zero is sharp. The strongest peak of energy loss can lie far higher. Over 8 eV ε₁ often grazes zero, so the plasmon can be many eV wide, and another zero could have counted. Its energy hasn't been tested against measurement.", "The remaining notes are on the crystal's structure and ground state.", "A real form can lie above another if it is made at high pressure or temperature. DFT can also misrank two forms, as r²SCAN puts rutile above anatase, and hcp Co above bcc.", "r²SCAN puts Eu's filled 4f levels too high, which narrows the gap of a compound of divalent Eu or closes it, and its volume can be 5% too small. It also binds trivalent Eu too weakly, by about 0.6 eV for each Eu atom beyond its usual error, in our test against measurement.", "r²SCAN can choose the wrong magnetic order in a metal."], "caution": "Some of these results are doubtful; see the notes after them.", "values": {"unscreened_plasma_energy_of_free_electrons_eV": 3.31, "lowest_plasmon_eV": 9.86, "interband_onset_eV": null, "reflectance_percent": {"450 nm": 38, "550 nm": 41, "633 nm": 47, "650 nm": 48}, "permittivity_at_633_nm": {"ε1": 5.1, "ε2": 17}, "dip_in_reflectance": {"wavelength_nm": 460, "reflectance_percent": 38}, "interband_ε2": {"0.5 eV": 14, "0.75 eV": 28, "1 eV": 13, "1.25 eV": 7.8, "1.5 eV": 12, "2 eV": 16, "3 eV": 15, "5 eV": 9.3}, "colour_CIELAB": {"L*": 72, "a*": 1, "b*": 4, "C*": 4}, "sunlight_absorbed_by_an_opaque_piece_percent": 54, "daylight_through_a_10_nm_film_percent": 31, "absorption_of_a_small_sphere_in_water_um2_per_um3": {"400 to 700 nm": 12, "700 to 1350 nm": 6.4}, "mean_interband_ε2_from_800_to_2500_nm": 15}, "structure": {"cell": {"a": 4.153}, "sites": [["Eu", "1a", 0, 0, 0], ["Pd", "3c", 0, 0.5, 0.5]], "relaxed_in": "r²SCAN", "starting_structure": "a calculated one from the Materials Project"}, "ground_state": {"method": "r²SCAN", "program": "dft", "energy_above_hull_meV_per_atom": 42, "magnetic_order": "antiferromagnetic"}, "notes_on_the_results": {"notes": ["The mean ε₁ first rises through zero at 0.68 eV, but with an ε₂ of 27 that is too damped to count as a plasmon. The lowest zero that is sharp, or has little loss, is the plasmon at 9.86 eV.", "Up to 8 eV, the mean ε₂ of the transitions between bands has local peaks of 29 at 0.8 eV, 20 at 1.8 eV and 20 at 3.2 eV. It is already over 1 at 0.3 eV, the lowest energy that is looked at, so no onset is given. A clear window, in which it stays under 1 just above the plasmon, is looked for only where the plasmon lies under 5 eV.", "Between 0.5 and 5 eV, a small sphere of it in water absorbs with its most prominent peak at 1.12 eV, where its cross-section for each volume is 10 μm² per μm³ and ε is −0.06 + 10i for the polarisation that absorbs most. By 5 eV that cross-section has risen further, to 56. The sphere's plasmon needs ε₁ near −3.5 and a small ε₂.", "From 3.79 eV to 3.98 eV, ε₁ is negative for one polarisation and positive for another. But to count as hyperbolic it has to be larger in size than ε₂ in both, and no such range is 0.05 eV wide. Within that stretch it comes nearest at 3.93 eV, where ε is −0.25 + 13i along a and 0.32 + 14i along c.", "These are the figures of the magnetic order that is given, and can change much with that order. The plasma energy and colour can be far off if the moments are false. Its magnetic order, with its orbitals, has less symmetry than the structure, and so adds to any difference between polarisations. Domains, or warmth, would average that part out. r²SCAN misplaces the f levels of Eu, so the transitions from or to them are unreliable.", "The remaining notes are on the crystal's structure and ground state.", "The crystal lies 42 meV per atom above another structure of this formula, one built by analogy with a form of PrNi₃, in space group R-3m."]}, "run_times": {"this_property": ["r²SCAN single point with independent-particle optics (8 atoms, 1,728 k-points, 97 empty bands, spin-polarised): 50 min on 16 vCPUs (AMD EPYC)."]}}